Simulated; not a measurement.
{"formula": "P2TeS6", "space_group": "R3", "property": "point defect", "of": {"defect": "interstitial H"}, "method": {"name": "HSE06 supercell at one k-point, with the atoms held where r²SCAN+rVV10 left them after a search in PBEsol, and corrected for its size", "program": "VASP 6.6.1, with our DFT code for the band gap and the permittivities, and pydefect 0.10.1 for the correction"}, "notes": ["Charges from +3 to −1 were calculated, in a supercell of 54 atoms whose images lie 11.4 Å apart. There, at one mean-value k-point, away from Γ, VASP relaxed 22 defect structures with PBEsol, and then, with r²SCAN+rVV10, the best at each charge that the defect held. A relaxation stops, often at its first step in the second functional, once it is predicted to gain under 4 meV more in the first or 8 meV in the second, and that gain is counted. One that runs out of steps may have up to 50 meV left. The size correction (after Kumagai and Oba) uses a static permittivity of 6 to 32 by axis.", "Only its likeliest places were calculated, so a lower one may have been missed. Only the nearest neighbours are listed, so longer bonds may be left out.", "The remaining notes are on the crystal's structure and ground state.", "The gap in r²SCAN+rVV10 is typically 20 to 30% too narrow, by our tests.", "With spin–orbit coupling a gap in r²SCAN+rVV10 is usually too narrow, so it needn't be nearer the real one than the gap without."], "values": {"host_band_gap_eV": 1.99, "stable_charges": [1, -1], "transition_levels": [{"charges": "+1/-1", "above_valence_band_eV": 1.2, "below_conduction_band_eV": 0.79}]}, "structure": {"cell": {"a": 6.141, "c": 19.541}, "sites": [["P", "3a", 0, 0, 0], ["P", "3a", 0, 0, 0.1136], ["Te", "3a", 0, 0, 0.3896], ["S", "9b", 0, 0.6828, 0.1427], ["S", "9b", -0.0084, 0.3126, 0.9712]], "relaxed_in": "r²SCAN+rVV10", "starting_structure": "a guess, made by putting other elements into another crystal's structure, and relaxing or resizing it with learned potentials"}, "ground_state": {"method": "r²SCAN+rVV10", "program": "our DFT code", "energy_above_hull_meV_per_atom": 0, "magnetic_order": "none"}, "notes_on_the_results": {"notes": ["VASP then ran HSE06 on four of the defect's structures and on the perfect cell, with the atoms held. Those are the states that were stable in r²SCAN or might become so, and the hybrid hasn't tested any other charge. The valence-band top is the perfect cell's highest level, moved by r²SCAN's step from its k-point to the true top, and the gap of 2.0 eV is HSE06's by our DFT code. These values leave out spin–orbit coupling, which narrows the ground state's gap by 0.17 eV.", "As the Fermi level rises through the gap, the defect's charge goes from +1 to −1. (+1/−1) lies 1.20 eV above the valence-band top and 0.79 eV below the conduction-band bottom. It takes more than one electron at once (negative U), and there the charge 0 lies 0.16 eV higher.", "Counting from the valence-band top, the study from r²SCAN+rVV10's energies, in the same gap, has (+1/−1) at 1.13 eV.", "At a charge of +1, it has 1 S at 1.36 Å. At a charge of −1, it has 1 S at 1.38 Å, and one S atom has moved 0.8 Å off its site."], "on_the_method": {"known_error": "This sort of defect wasn't checked systematically, but donors' levels deeper than 0.1 eV were 0.3 eV from measured ones on average, and anion vacancies' 0.5 eV."}}, "run_times": {"this_property": ["Our DFT code, r²SCAN single point, 2 runs (9 atoms): 8 s (4×4×4 k-mesh) and 14 s (200 k-points) on 4 vCPUs (AMD EPYC).", "Our DFT code, r²SCAN single point with band energies, 3 runs (9 atoms, 4×4×4 k-mesh): from 30 s (bands at 30 k-points) to 37 s (bands at 49 k-points) on 4 vCPUs (Intel Xeon), summing to 1.7 min.", "Our DFT code, HSE06 single point with band energies (9 atoms, 4×4×4 k-mesh, bands at 3 k-points): 92 s on 16 vCPUs (AMD EPYC).", "Our DFT code, r²SCAN single point with band energies (9 atoms, 98 k-points, bands at 4 k-points): 6 s on 4 vCPUs (AMD EPYC).", "Our DFT code, r²SCAN DFPT Γ-point phonons, permittivity and Born charges with their ground state (9 atoms, 81 k-points, further k-points of its own for the field's response): 22 s on 16 vCPUs (AMD EPYC).", "pydefect, finite-size charge corrections, 40 runs: 2 to 3 s each on 4 vCPUs, summing to 1.8 min.", "Its runs, timed or not, include those on the perfect crystal, and the semilocal search for the defect's structures."]}}